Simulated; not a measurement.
{"formula": "Sm3CuSnS7", "space_group": "P6_3", "property": "refractive index and optical absorption", "method": {"name": "r²SCAN by independent particles, moved to HSE06's gap, without excitons, local fields, phonons or spin–orbit coupling", "program": "our DFT code"}, "notes": ["The 4f electrons of Sm are held in the core, so every transition from or to them is missing, and the real crystal can absorb light below these onsets.", "The onsets share the error of HSE06's gap. In our tests on 80 compounds of Cu or Ag, HSE06 missed the measured gap by 0.35 eV on average, and was usually too narrow.", "Coordinates of k are in the reciprocal axes of the conventional cell.", "The remaining notes are on the crystal's structure and ground state.", "Sm is calculated as trivalent, with its 4f electrons held in the core, so their moment and levels are left out. Its PAW file is pslibrary's, regenerated with an added f projector that was set by agreement with VASP.", "Sm's empty 4f level may really lie below the conduction band, and narrow the gap.", "r²SCAN puts Cu's and Ag's filled d levels too high, so such a compound's gap is typically 0.6 to 1.1 eV too narrow, and can close.", "The ground state's values with spin–orbit coupling are our DFT code's without it, plus the changes that VASP finds in r²SCAN, since our DFT code can't add it with our PAW files that hold 4f electrons in the core."], "structure": {"cell": {"a": 9.921, "c": 6.256}, "sites": [["Sm", "6c", 0.1484, 0.3596, 0], ["Cu", "2a", 0, 0, 0.0981], ["Sn", "2b", "1/3", "2/3", 0.4317], ["S", "2b", "1/3", "2/3", 0.8114], ["S", "6c", 0.0851, 0.5645, 0.2585], ["S", "6c", 0.1103, 0.2574, 0.5715]], "relaxed_in": "r²SCAN", "starting_structure": "a calculated one from the Materials Project"}, "values": {"refractive_index_at_long_wavelengths": 2.59, "electronic_permittivity": 6.71, "refractive_index_at_589_nm": 2.77, "refractive_index_at_589_nm_by_polarisation": {"across c": 2.79, "along c": 2.72}, "birefringence_at_long_wavelengths": 0.045, "birefringence_at_589_nm": 0.067, "abbe_number": null, "onset_of_direct_absorption_at_1_per_μm_eV": 2.85, "onset_above_band_gap_eV": 0.19, "onset_of_direct_absorption_at_10_per_μm_eV": 3.22, "direct_absorption_at_589_nm_per_μm": 0, "efficiency_of_an_ideal_solar_cell_0.5_μm_thick_by_direct_absorption_percent": 6.2}, "ground_state": {"method": "r²SCAN", "program": "our DFT code", "energy_above_hull_meV_per_atom": 0, "magnetic_order_without_4f_moments": "none"}, "notes_on_the_results": {"notes": ["Every transition is moved up by 0.71 eV, which makes the least direct gap 2.66 eV, as in HSE06. That is also its band gap.", "The transition across r²SCAN's least direct gap, at a point near k = (0, 0, 0.35), is forbidden or nearly so: its Kane energy 2|p|²/m is under 0.01 eV. The first transition at that point whose mean Kane energy is 1 eV or more lies 1.44 eV higher.", "Some polarisation reaches 1 per μm at 2.83 eV, and at 3.00 eV all of them do, a spread of 0.17 eV. By axis, it is first reached at 2.83 eV across c and 3.00 eV along c.", "Up to 10 eV, the mean ε₂, smoothed, has peaks of 2.0 at 3.3 eV, 8.9 at 4.4 eV and 10 at 6.8 eV.", "The mean index rises by 0.1688 from 656 to 486 nm, for an Abbe number of 10.5, which doesn't count, since the crystal absorbs at or near those wavelengths.", "Sunlight (AM1.5G) offers 4.4 mA/cm² above the band gap of 2.66 eV, of which a film 500 nm thick on a mirror, with no reflection at its front, absorbs 2.9. With only the radiative loss of a perfect absorber with that gap, a film's efficiency would be 6.2%."], "on_the_method": {"known_error": "We have no test with 4f electrons held in the core, and in our tests on 54 other crystals with direct gaps over 1.2 eV, it missed the refractive index measured below the gap by 3% on average."}}, "run_times": {"this_property": ["Our DFT code, HSE06 single point with band energies (24 atoms, 36 k-points, bands at 3 k-points): 2.9 min on 32 vCPUs (AMD EPYC).", "Our DFT code, r²SCAN single point with independent-particle optics, 2 runs (24 atoms, 45 k-points): 41 s (1 k-point for the optics, 70 empty bands) and 28 min (130 empty bands) on 4 vCPUs (AMD EPYC).", "Together these used 3.4 vCPU-hours."]}}